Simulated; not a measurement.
{"formula": "RhIrPt14", "space_group": "Amm2", "property": "orbital make-up of the electronic states", "method": {"name": "r²SCAN, with Löwdin's projections of the states", "program": "our DFT code", "known_error": "In our tests on 61 crystals, our DFT code and VASP agreed within 0.05 eV on a centre and 1 point on a share nine times in ten, but another choice of orbitals often changes a share by 10 to 60% of itself, and typically moves a centre by 0.1 eV, or by 0.3 for an early metal's d and 0.7 for a metal's p."}, "notes": ["Our DFT code projects the states on free atoms' orbitals, made orthogonal by Löwdin's method, and our own script averages over energy, so counts and shares are approximate.", "A shell's centre is the mean energy of the middle 80% of its filled states, over all its element's atoms, and its marks are the means around their 10% and 90% points. Its count includes its share of the bonds, so a formally empty shell has one too.", "Energies are from the Fermi level, and states are counted down to −12 eV. A shell may have gaps between its marks, so its centre is a mean and needn't be a level. Weight in a distant band can pull a mark far out, and the centre too.", "Densities of states are of both spins, and are converged to about 5%, except beside narrow peaks and in dips. Those at the Fermi level are averaged over about 0.1 eV, so beside a steep edge they take in its tail.", "The rest of the states lies in shells that aren't named, such as most elements' outer s, or in no orbital, as between the atoms. Most metals' empty p shells aren't projected on, so their neighbours' counts and shares take in part of that weight.", "These states are calculated without spin–orbit coupling, which would split Ir 5d and Pt 5d.", "The remaining notes are on the crystal's structure and ground state.", "r²SCAN can give a metal moments that are too large, or that the real one lacks, and can choose the wrong order."], "caution": "The crystal's structure or ground state is in some doubt; see the notes after the results.", "values": {"filled_shells": {"Rh 4d": {"electrons_per_atom": 8.1, "centre_eV": -2.84, "lower_mark_eV": -5.8, "upper_mark_eV": -0.5}, "Ir 5d": {"electrons_per_atom": 7.8, "centre_eV": -3.3, "lower_mark_eV": -6.2, "upper_mark_eV": -0.5}, "Pt 5d": {"electrons_per_atom": 8.9, "centre_eV": -3.5, "lower_mark_eV": -6.2, "upper_mark_eV": -0.7}}, "states_at_the_fermi_level_per_eV_per_atom": 1.58, "mean_states_per_eV_per_atom_in_ranges_from_the_fermi_level": {"−1.5 to 0 eV": 1.29, "−0.3 to 0 eV": 1.59, "0 to 0.3 eV": 1.37, "0 to 1.5 eV": 0.65}, "shares_at_the_fermi_level_percent": {"Pt 5d": 81, "Ir 5d": 8, "Rh 4d": 7, "the rest": 4}, "states_at_the_fermi_level_per_eV_per_atom_of_its_element": {"Rh 4d": 1.87, "Ir 5d": 1.92, "Pt 5d": 1.46}}, "structure": {"cell": {"a": 9.195, "b": 5.523, "c": 9.577}, "sites": [["Rh", "2a", 0, 0, 0], ["Ir", "2a", 0, 0, 0.5001], ["Pt", "2b", 0.5, 0, 0.1672], ["Pt", "2b", 0.5, 0, 0.6672], ["Pt", "4c", 0.2476, 0, 0.3346], ["Pt", "4c", 0.2489, 0, 0.8344], ["Pt", "4d", 0, 0.2497, 0.7505], ["Pt", "4e", 0.5, 0.2499, 0.4176], ["Pt", "8f", 0.2453, 0.2498, 0.5831]], "relaxed_in": "r²SCAN", "starting_structure": "a calculated one from the Alexandria database"}, "ground_state": {"method": "r²SCAN", "program": "our DFT code", "energy_above_hull_meV_per_atom": 53, "magnetic_order": "ferromagnetic"}, "notes_on_the_results": {"notes": ["Within 1.5 eV of the Fermi level the density of states, per eV and atom and averaged over about 0.1 eV, is highest (1.59) at −0.15 eV. Within 1.5 eV of the Fermi level it is lowest (0.27) at +1.30 eV.", "The remaining notes are on the crystal's structure and ground state.", "The ground state leaves out spin–orbit coupling, which is strong on Rh, and can change or remove the moments, and with them the order and any gap.", "A further run with spin–orbit coupling ended with markedly other moments than the ground state's, which may or may not be the coupling's doing."]}, "run_times": {"this_property": ["Our DFT code, r²SCAN single point with density of states, 2 runs (16 atoms, 1,372-point k-mesh for the density of states, spin-polarised): 8.2 min (256 k-points) and 12 min (726 k-points) on 16 vCPUs (Intel Xeon)."]}}